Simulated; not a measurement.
{"film": "amorphous In–Ga–Zn oxide (In:Ga:Zn = 1:3:6)", "defect": "one added H", "method": "Plane-wave PAW DFT in VASP 6.6.1, with the potentials In_d, Ga_d_GW, Zn, O and H, at 450 eV, in a periodic amorphous cell of about 72 metal atoms, made self-consistent at the one k-point (¼, ¼, ¼). Each run begins with a rough one in PBEsol, which in a charged cell gives a BRMIX warning, as it starts from neutral atoms. Every run is a single point at a structure that r²SCAN relaxed in our DFT code, in a cell that a learned potential had quenched. A defect's structure is a minimum from a search about one site. It needn't be the lowest there, nor its charge the stable one. The cell has one defect for about 100 O, and a uniform background cancels any charge. Its O are matched to the perfect film's by the least movement, which also names any vacant site, and a distance from the defect is from the nearest of that site and its H. r²SCAN and LAK are meta-GGAs, and HSE06 is a screened hybrid. A shift is a core electron's binding energy, as XPS sees it, less its element's mean in the perfect cell. An initial-state shift has no hole, and is that of the depth of r²SCAN's 1s level, for the metals too. A shift with the hole comes from the cost in total energy of taking an electron from one atom's O 1s, In 3d, Ga 2p or Zn 2p shell and out of the cell, while the valence electrons relax, without spin, and the atoms and the other core electrons are held. That cost less the 1s level's depth is set against its mean over eight O, or two atoms of that metal, drawn at random from the perfect cell, and the difference is added to the initial-state shift. A defect's cell is aligned with the perfect one on the levels of the half of the atoms that lie furthest from the defect. The atoms described are any hydroxyl's O, the nearest metal to any H on metal and, where electrons are trapped, the nearby metal or pair of metals whose spheres gain most s electrons in r²SCAN. Beside an H, those must also match the metals that hold the electrons in our DFT code. If that leaves no O or no metal, the most changed one is added, which is that within 4 Å whose 1s level the defect moves most, up or down. In, Ga and Zn count as bonded to O within 2.65, 2.35 and 2.5 Å, and to H within 2.45, 2.2 and 2.25, and H to O within 1.3.", "film's_making": "The film is modelled by 8 cubic, periodic and stoichiometric cells of 154 atoms, with no surface and no hydrogen of their own. A learned potential cooled each from a melt, at 10 K/ps from 1,900 to 700 K, at no pressure. r²SCAN relaxed the cells to zero pressure, though a cube keeps a shear stress of about 1 GPa, and aged them: it put a vacancy (neutral, and +2) or a proton at each O, or a hydride beside each metal atom, relaxed, undid that and relaxed again, and kept any form that was over 0.04 eV lower with no O–O or metal–metal bond. A wider search can still find lower ones. A sputtered or ALD film isn't made so, and its structure may differ.", "known_errors": "An initial-state shift can have the wrong sign beside a defect: in our first 450 or so defects, r²SCAN's hole added 0.4 to 1.0 eV at a hydroxyl, and took 0.3 to 1.0 eV from a metal with trapped electrons, 0.2 ± 0.1 from a hydride's metal and 0.1 ± 0.2 from an O beside a vacancy. Beside a charged defect that was alone, with no free carriers, the shifts would be roughly 0.2 eV higher for each positive charge and lower for each negative one, which can be 100% of them, and that isn't added. The few drawn atoms leave the zero of the shifts with a hole unsure by about 0.04 eV, or 8% of a shift of 0.5 eV. In five defects' cells, a cutoff of 600 eV or four k-points moved r²SCAN's shifts by at most 0.01 eV, or 2% of their mean size. Between gases, such shifts were within about 5% of those of PySCF with all electrons, though each metal had only two or three gases. No larger cell was tried, and no second code has repeated a film.", "lab_check": "Against hydroxyls' measured O 1s shifts in eight crystalline hydroxides and oxyhydroxides, r²SCAN's were 14% (0.16 eV) off on average, mostly too small, which passes our bar of 25%. LAK's and HSE06's were 12% off. In amorphous InGaZnO₄, ZnGa₂O₄ and ZnAl₂O₄, seven separations of O 1s from a metal's line, less the same in that metal's own oxide, were 92% (0.23 eV) off in r²SCAN, which misses that bar, though the sources themselves scatter by 0.1 to 0.3 eV. The shifts of metal–metal bonds in GaSe and InSe had the right sign and were 33% too small, but are too few for a test. No shift at a vacancy or a hydride was checked.", "series": "XPS shifts: added H atoms in amorphous In–Ga–Zn oxide (In:Ga:Zn = 1:3:6)", "cell": {"name": "cell 1, site 138", "atoms_with_no_defect": "In7 Ga21 Zn42 O84", "side_Å": 12.53, "film's_density_g/cm³": 5.44}, "charge": "+1", "hydrogen_is": "a hydroxyl", "atoms_within_4_Å_of_the_defect_or_described_below,_by_their_numbers_in_this_cell,_xyz_in_Å": "H 154: 0.00 0.00 0.00; O 123: -0.85 -0.46 0.32; O 86: 1.29 0.64 -0.53; Zn 56: -0.05 -2.21 0.16; Zn 50: -0.96 0.40 2.16; Zn 39: -2.05 0.15 -1.25; Ga 15: 1.06 2.35 0.08; O 138: -0.45 2.36 1.21; O 116: 1.87 -2.02 0.61; Zn 48: 0.49 1.17 -2.54; O 145: -0.99 0.05 -2.82; In 1: 3.10 -0.34 -0.62; O 79: 0.59 -0.55 3.10; O 119: -0.21 -2.90 -1.72; O 126: 0.26 3.06 -1.43; O 148: -2.67 1.95 -1.06; Zn 49: 2.01 -1.65 2.51; Zn 69: -1.50 3.27 -0.35; Zn 28: -1.02 -1.83 -3.16; O 130: -2.89 0.54 2.53; O 132: -3.27 -1.35 -1.65", "about_this_form": ["The film doesn't go back once this defect is undone, so its changes include a lasting rearrangement."], "atoms": [{"line": "O 1s of atom 123", "is": "a hydroxyl's O", "neighbours_(and_how_many_O_each_metal_has)": "Zn at 1.94 Å (4 O), Zn at 2.03 Å (5 O), Zn at 2.07 Å (4 O); H at 1.020 Å", "from_the_defect_Å": 1.02, "in_the_perfect_film": "Zn at 1.86 Å (4 O), Zn at 1.90 Å (5 O), Zn at 1.92 Å (4 O)", "moved_from_there_Å": 0.62, "initial-state_shift_in_r²SCAN_eV": 0.74, "of_which_the_change_from_the_perfect_film_eV": 1.6, "shift_with_the_hole_eV": {"r²SCAN": 1.26, "LAK": 1.36, "HSE06": 1.27}}, {"line": "Zn 2p of atom 56", "is": "the most changed metal within 4 Å", "neighbours": "O at 1.94, 1.97, 1.99 and 2.02 Å; nearest metal Ga at 2.86 Å", "from_the_defect_Å": 2.21, "in_the_perfect_film": "O at 1.86, 1.99, 2.04 and 2.15 Å; nearest metal Ga at 2.96 Å", "moved_from_there_Å": 0.26, "initial-state_shift_in_r²SCAN_eV": 0.43, "of_which_the_change_from_the_perfect_film_eV": 0.41, "shift_with_the_hole_eV": {"r²SCAN": 0.56, "LAK": 0.54, "HSE06": 0.58}}], "other_atoms_within_4_Å": {"columns": "the atom (and its neighbours), its distance from the defect in Å, its initial-state shift in r²SCAN, and the change in that from the perfect film, in eV", "rows": ["O 86 (InGaZn) 1.54 0.02 0.24", "Zn 50 (5 O) 2.40 -0.09 0.27", "Zn 39 (4 O) 2.41 -0.47 0.39", "Ga 15 (4 O) 2.58 -0.14 0.03", "O 138 (Ga2Zn2) 2.69 0.33 -0.16", "O 116 (InGaZn2) 2.82 0.59 0.10", "Zn 48 (5 O) 2.84 -0.51 0.06", "O 145 (Zn3) 2.99 -1.12 0.09", "In 1 (5 O) 3.18 0.14 0.09", "O 79 (Zn4) 3.21 0.01 -0.15", "O 119 (GaZn3) 3.38 0.45 0.09", "O 126 (GaZn3) 3.39 0.06 0.07", "O 148 (GaZn2) 3.47 -0.32 0.16", "Zn 49 (4 O) 3.62 0.71 -0.04", "Zn 69 (4 O) 3.62 -0.30 0.02", "Zn 28 (4 O) 3.80 -0.73 0.00", "O 130 (InZn3) 3.87 -0.20 0.02", "O 132 (Ga2Zn) 3.90 0.00 0.24"]}, "initial-state_shifts_in_r²SCAN_of_the_cell's_83_O_other_than_a_hydroxyl's": {"mean_change_from_the_perfect_film_of_the_10_within_4_Å_eV": 0.07, "greatest_eV": {"here": 1.16, "at_the_same_sites_in_the_perfect_film": 0.93}, "number_over_+0.8_eV": {"here": 1, "at_the_same_sites_in_the_perfect_film": 2}}, "rough_addition_to_the_shifts_beside_the_defect_if_it_were_alone,_with_no_background_or_free_carriers,_as_a_point_charge_in_the_film's_calculated_static_permittivity_eV": 0.23, "mean_seconds_for_one_hole_on_16_vCPUs,_with_the_last_two_starting_from_r²SCAN's_orbitals": {"the start in PBEsol": 194, "r²SCAN": 250, "LAK": 319, "HSE06": 2276}, "run_times": ["r²SCAN ground state, with core levels and field gradients, in VASP, 2 runs (154 to 155 atoms): 414 to 434 s each on 16 vCPUs (Intel Xeon).", "single points with a core hole in r²SCAN, then LAK, then HSE06, in VASP, 2 runs (155 atoms): 2,746 to 3,334 s each on 16 vCPUs (Intel Xeon).", "LAK ground state, with core levels and field gradients, in VASP (155 atoms): 647 s on 16 vCPUs (AMD EPYC).", "HSE06 ground state, with core levels and field gradients, in VASP (155 atoms): 1,666 s on 16 vCPUs (Intel Xeon)."]}